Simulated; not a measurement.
{"formula": "SrZrGeO5", "space_group": "C2/c", "property": "effective masses", "method": {"name": "r²SCAN without spin–orbit coupling or phonons, as the bare bands' conductivity masses, averaged over each edge's carriers at 300 K", "program": "The DFT code and BoltzTraP2 26.3.1", "known_error": "In our tests against HSE06 with spin–orbit coupling, r²SCAN's mean masses were 8% off for the electrons of 12 semiconductors and 13% off for the holes of nine, which were mostly too light."}, "notes": ["A carrier's mass is the harmonic mean over directions.", "The distance to the next band is the least at one k-point, among the states within 0.1 eV of the edge.", "Values are capped at 50 mₑ. A heavier mass is only rough, and the interpolation's noise can make it far too light.", "The remaining notes are on the crystal's structure and ground state.", "The gap in r²SCAN is typically 20 to 30% too narrow, by our tests."], "structure": {"cell": {"a": 6.985, "b": 9.364, "c": 7.526, "beta": 113.27}, "sites": [["Sr", "4e", 0, 0.3311, 0.25], ["Zr", "4a", 0, 0, 0], ["Ge", "4e", 0, 0.6822, 0.25], ["O", "4e", 0, 0.0754, 0.25], ["O", "8f", 0.1017, 0.2104, 0.6155], ["O", "8f", 0.184, 0.4344, 0.9128]], "relaxed_in": "r²SCAN", "starting_structure": "a calculated one from the Alexandria database"}, "values": {"electron_mass_mₑ": 0.57, "electron_masses_by_direction_mₑ": {"along b": 0.5, "at 3° from [101]": 0.56, "along [10−1]": 0.67}, "electron_density_of_states_mass_mₑ": 0.55, "effective_density_of_conduction_states_at_300_K_per_cm3": 1e+19, "conduction_bottom_at": "Γ", "distance_to_the_next_conduction_band_eV": 0.74, "hole_mass_mₑ": 1.1, "hole_masses_by_direction_mₑ": {"along c": 0.38, "along b": 50, "normal to the bc plane": "over 50"}, "hole_density_of_states_mass_mₑ": 5.8, "effective_density_of_valence_states_at_300_K_per_cm3": 3.5e+20, "valence_top_at": "Γ", "distance_to_the_next_valence_band_eV": 0.09}, "ground_state": {"method": "r²SCAN", "program": "dft", "energy_above_hull_meV_per_atom": 0, "magnetic_order": "none"}, "notes_on_the_results": {"notes": ["Holes, whose edge lies at Γ: 0.38 mₑ along c, 49.6 along b and 89 normal to the bc plane, with a harmonic mean of 1.12. Their density-of-states mass, with all bands and valleys, is 5.76 mₑ. At the edge's own wavevector, the next band lies 0.25 eV lower. Among the states within 0.1 eV of the edge, that vertical distance falls to about 0.09 eV."]}, "run_times": {"this_property": ["r²SCAN single point with band energies, 5 runs (16 atoms, 45 k-points): from 8 s (bands at 88 k-points) to 22 s (bands at 320 k-points) on 16 vCPUs (AMD EPYC), summing to 84 s.", "BoltzTraP2, band interpolation and Boltzmann transport (16 atoms, 5 bands, 613 irreducible k-points): 8 s on 4 vCPUs (AMD EPYC).", "Together these used 23 vCPU-minutes."]}}